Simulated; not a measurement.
{"title": "On bare rutile SnO₂(110), one Sn atom takes 3 Me₂amd", "sort": "removal by an acid", "process": "A model of a step in thermal atomic layer etching. Materials and reagents are varied systematically, so this pair needn't be a known or workable etch.", "surface": "bare rutile SnO₂(110). The reacting atom is one of the top Sn atoms, chosen for its low coordination. It starts with 5 O as neighbours.", "notation": "Each energy is that of its equation's right side less the left, so it's negative where energy is released. What isn't in square brackets is a gas. Me₂amd is N,N'-dimethylacetamidinate.", "series": [{"series": "On oxides, a metal atom takes 3 Me₂amd", "what_changes": "the surface", "here": "bare rutile SnO₂(110)"}, {"series": "On the (110) face of a rutile dioxide, a metal atom takes 3 Me₂amd", "what_changes": "the compound", "here": "SnO₂"}, {"series": "On bare rutile SnO₂(110), one Sn atom takes 3 of an anionic ligand", "what_changes": "the ligand", "here": "Me₂amd"}, {"series": "On bare rutile SnO₂(110), one Sn atom takes one Me₂amd after another", "what_changes": "their number", "here": 3}], "method": {"slab": "The slab was cut from the bulk crystal, with 4 trilayers, of which the lowest 2 are held. Its back is bare and relaxed. For this record DFT relaxed all but the 72 held atoms of the slab's 144 (Sn₄₈O₉₆), in a periodic cell of 11.71 by 11.71 Å at 70° (1.29 nm²) that is 32.5 Å high.", "dft": "Plane-wave PAW DFT in our DFT code, with a cutoff of 570 eV (around which the plane waves fade out), the Γ point alone, Gaussian smearing of 0.02 eV and a dipole correction. Each gas is one molecule in a box, at the same cutoff. Structures were converged on r²SCAN+rVV10's own forces, to 0.03 eV/Å unless a doubt says otherwise, by our optimiser, in which a learned potential only chooses the next point. Each energy is then a single point with a search for lower electronic states, magnetic ones included. The values in HSE06-D3(BJ), rev-vdW-DF2, RPBE and ωB97M-V are such single points on r²SCAN+rVV10's structures, and not those methods' own minima or saddles. RPBE has no dispersion term, so can put a state that dispersion binds, as it does a large adsorbed molecule, far too high. VASP 6.6.1 repeated r²SCAN+rVV10's single points, with its own PAW datasets and a cutoff of 600 eV.", "search": "Each changed surface was searched with the potential PET-MAD-S 1.6, learned from r²SCAN without spin, with D3(BJ) added, in 480 to 768 relaxations from random starts, short hot dynamics, ligands placed anew, hops of anions and hops of protons. Only forms in which every ligand is whole and bonded to the reacting atom, and no other metal atom has moved by over 1.6 Å, were counted. Those counts include a deeper search, from new starts and with more moves of anions, for the surface with 2 Me₂amd on its Sn atom and 2 H on its O atoms and the surface with 3 Me₂amd on its Sn atom and 3 H on its O atoms. Molecules' shapes and spins were searched with the learned potential OrbMol-v2. DFT relaxed the lowest one or few of each, and its own lowest is given. A lower form may exist."}, "known_errors": ["This sort missed our check against whether acetylacetone etches oxide powders continuously, a little or not at all, which tests only an order. Over 9 cases, the energy of an atom's whole removal from one flat face in r²SCAN+rVV10 put 7 of 20 like pairs (35%) in the measured order, where the mark was 75% and chance gives 50%. So these energies alone don't tell which oxides an acid etches. No other acid was tested. Split afterwards, 4 of 6 pairs of one valence were right, but only 3 of the other 14. The likely reason is that these energies lack the entropy of the gas that is used up, and so favour a metal that takes more ligands.", "A search with twice the effort and another seed led DFT to a form of one of the changed surfaces over 0.1 eV lower in 11 of 46 repeated cases (by up to 1.33 eV). Those repeats were made without any deeper search. On halides, slabs with 1.5 to 2.1 times the atoms changed 12 cases' energies by 0.076 eV on average (2.1% of their mean size), and by at most 0.22. VASP, on the same structures and where it found the same total moments, changed 26 cases' energies by 0.035 eV on average (1.3% of their mean size), and by at most 0.18. A finer k-mesh changed 24 cases' energies by 0.007 eV on average (0.2% of their mean size), and by at most 0.08.", "With two or more ligands on the atom, one search alone can miss a far lower form. ", "Molecules and crystals passed our check of the changes between like cases, against measured or tabulated enthalpies, which include the vibrations that these energies lack. r²SCAN+rVV10's mean errors, with their shares of the enthalpies' mean size, were 0.17 eV (5%) for 19 sublimations of halides, 0.10 eV (9%) for 13 gaseous dimers and adducts, 0.31 eV (33%) for 9 gas reactions that each exchange two to four F for Cl (half of it from InF₃ alone) and 0.33 eV (35%) for 4 reactions that form gaseous acetylacetonates. In the first two groups its values mostly lie above the enthalpies. On r²SCAN+rVV10's structures the four shares were 4, 8, 50 and 52% in HSE06-D3(BJ); 11, 10, 39 and 46% in rev-vdW-DF2; 43, 42, 41 and 53% in RPBE; 4, 5, 35 and 24% in ωB97M-V.", "Energies are electronic ones, extrapolated to no smearing, with no zero-point, thermal or entropy terms and no spin–orbit coupling. They hold for this slab and coverage, and the slab's size wasn't varied for this case.", "These are differences between minima. No barrier was calculated, nor any decomposition of the ligands, and each gas is the one written molecule, though some would condense or form larger ones."], "doubts": ["Binding on this face changes with the number of layers. On the bare slab, split water is bound about 0.1 eV (6%) more weakly than with five or six."], "values": [{"quantity": "energy to take up the last ligand from its acid", "definition": "[the surface with 2 Me₂amd on its Sn atom and 2 H on its O atoms] + H(Me₂amd) → [the surface with 3 Me₂amd on its Sn atom and 3 H on its O atoms]", "eV": {"r²SCAN+rVV10": 0.27, "HSE06-D3(BJ)": 0.12, "rev-vdW-DF2": 0.07, "RPBE": 0.15, "r²SCAN+rVV10 in VASP": 0.24}, "agreement": "The 3 methods with dispersion agree on the sign, and span 0.20 eV, or 74% of r²SCAN+rVV10's value. RPBE, without dispersion, has the same sign as r²SCAN+rVV10."}], "notes": ["In the search for the surface with 2 Me₂amd on its Sn atom and 2 H on its O atoms, the learned potential met a form 2.25 eV below its own lowest, in which a ligand broke up or bonded to another atom than a metal's, and which DFT didn't calculate. That form was passed over, so the state may be metastable.", "In the search for the surface with 3 Me₂amd on its Sn atom and 3 H on its O atoms, the learned potential met a form 3.15 eV below its own lowest, in which a ligand broke up or bonded to another atom than a metal's, and which DFT didn't calculate. That form was passed over, so the state may be metastable.", "With 3 Me₂amd, the Sn atom has moved 4.9 Å from its site, and is already partly removed."], "states": {"about": "All of these are r²SCAN+rVV10's, unless a key names another method. An atom's number is its place in the cell, and a bonded neighbour is any atom within about 1.3 times the sum of the covalent radii. A slab's gap and edges are those of the whole thin slab at its k-points, surface states and underside included, so they aren't the material's own. The dipole is the whole cell's, and is positive where its positive end is on top. Numbers differ from state to state. Positions are those of the reacting atom, its ligands and their bonded neighbours, or of the atoms around a vacancy, with the vacuum along +z.", "each": [{"state": "the starting surface", "formula": "Sn₄₈O₉₆", "bonded_neighbours_Å": {"Sn116": "O104 1.98, O127 2.05, O128 2.05, O134 2.05, O133 2.05"}, "bonds_that_tie_it_to_the_surface_Å": {"Sn116": [1.98, 2.05, 2.05, 2.05, 2.05]}, "bader_charges_e": {"Sn116": 2.53}, "gap_eV": {"r²SCAN+rVV10": 1.44, "HSE06-D3(BJ)": 2.43}, "band_edges_from_the_vacuum_eV": {"r²SCAN+rVV10": {"highest_filled": -7.84, "lowest_empty": -6.4}, "HSE06-D3(BJ)": {"highest_filled": -8.65, "lowest_empty": -6.22}}, "dipole_e_Å": -0.02}, {"state": "the surface with 2 Me₂amd on its Sn atom and 2 H on its O atoms", "formula": "Sn₄₈C₈H₂₀N₄O₉₆", "other_starts_relaxed_by_dft_lie_higher_by_eV": [0.07, 0.16], "bonded_neighbours_Å": {"Sn116": "O134 2.04, O127 2.07, O128 2.11, O133 2.15, O104 2.50, N145 2.33, N161 2.34", "H160": "O139 0.97", "H176": "O142 0.96"}, "bonds_that_tie_it_to_the_surface_Å": {"Sn116": [2.04, 2.07, 2.11, 2.15, 2.5]}, "ligands'_bonds_to_metal_atoms_Å": ["Me₂amd: N145–Sn116 2.33, N149–Sn117 2.14", "Me₂amd: N161–Sn116 2.34, N165–Sn115 2.19"], "rise_from_its_starting_place_Å": 0.65, "bader_charges_e": {"Sn116": 2.52, "N145": -1.28, "N149": -1.29, "N161": -1.27, "N165": -1.29, "sum over the ligands": -1.03}, "gap_eV": {"r²SCAN+rVV10": 0.77, "HSE06-D3(BJ)": 1.55}, "dipole_e_Å": 1.57}, {"state": "the surface with 3 Me₂amd on its Sn atom and 3 H on its O atoms", "formula": "Sn₄₈C₁₂H₃₀N₆O₉₆", "other_starts_relaxed_by_dft_lie_higher_by_eV": [0.17, 0.31, 0.4, 0.78], "bonded_neighbours_Å": {"Sn116": "O143 2.01, N182 2.16, N167 2.16, N148 2.19, N178 2.19, N163 2.22, C180 2.61, C165 2.62", "H145": "O128 0.99", "H146": "O141 0.97", "H147": "O133 0.98"}, "bonds_that_tie_it_to_the_surface_Å": {"Sn116": [2.01]}, "ligands'_bonds_to_metal_atoms_Å": ["Me₂amd: N148–Sn116 2.19, N152–Sn119 2.20", "Me₂amd: N163–Sn116 2.22, N167–Sn116 2.16", "Me₂amd: N178–Sn116 2.19, N182–Sn116 2.16"], "rise_from_its_starting_place_Å": 3.52, "bader_charges_e": {"Sn116": 2.39, "N148": -1.31, "N152": -1.21, "N163": -1.33, "N167": -1.33, "N178": -1.33, "N182": -1.34, "sum over the ligands": -1.47}, "gap_eV": {"r²SCAN+rVV10": 1.0, "HSE06-D3(BJ)": 1.81}, "band_edges_from_the_vacuum_eV": {"r²SCAN+rVV10": {"highest_filled": -4.38, "lowest_empty": -3.39}, "HSE06-D3(BJ)": {"highest_filled": -4.96, "lowest_empty": -3.15}}, "dipole_e_Å": 2.08}, {"state": "H(Me₂amd)", "formula": "C₄H₁₀N₂", "other_starts_relaxed_by_dft_lie_higher_by_eV": [0.05], "bonded_neighbours_Å": {"H1": "N2 1.00"}, "bader_charges_e": {"H1": 0.39, "N6": -1.24}}]}, "run_times": ["r²SCAN+rVV10 relaxation in our DFT code, with the learned potential PET-MAD choosing the steps, 9 runs (144 to 192 atoms): 77 to 259 s each on 16 vCPUs (AMD EPYC, Intel Xeon).", "r²SCAN+rVV10 single point in our DFT code, with a search for lower electronic states, 9 runs (144 to 192 atoms): 75 to 337 s each on 16 vCPUs (AMD EPYC, Intel Xeon, Intel Xeon 6975P-C).", "search for low forms with the learned potential PET-MAD and D3(BJ), 7 runs (147 to 192 atoms): 1,458 to 10,937 s each on 16 vCPUs (AMD EPYC, Intel Xeon).", "search for low forms with the learned potential PET-MAD and D3(BJ) (144 atoms): 1,638 s on 32 vCPUs (Intel Xeon).", "rev-vdW-DF2 single point in our DFT code, with a search for lower electronic states, 3 runs (144 to 192 atoms): 55 to 201 s each on 16 vCPUs (AMD EPYC, Intel Xeon).", "RPBE single point in our DFT code, with a search for lower electronic states, 3 runs (144 to 192 atoms): 53 to 137 s each on 16 vCPUs (AMD EPYC, Intel Xeon).", "HSE06-D3(BJ) single point in our DFT code, with a search for lower electronic states (144 atoms): 14 s on one H200.", "ωB97M-V single point in our DFT code, with a search for lower electronic states (144 atoms): 31 s on one H200.", "HSE06-D3(BJ) single point in our DFT code, with a search for lower electronic states, 2 runs (176 to 192 atoms): 21 to 22 s each on one H100.", "search for a molecule's low forms with the learned potential OrbMol-v2 (16 atoms): 80 s on 8 vCPUs (AMD EPYC).", "r²SCAN+rVV10 relaxation of a molecule in our DFT code, with the learned potential OrbMol-v2 choosing the steps, 2 runs (16 atoms): 28 to 30 s each on 16 vCPUs (AMD EPYC).", "r²SCAN+rVV10 single point of a molecule in our DFT code, with a search for lower electronic states, 2 runs (16 atoms): 45 to 47 s each on 8 vCPUs (AMD EPYC).", "rev-vdW-DF2 single point of a molecule in our DFT code, with a search for lower electronic states (16 atoms): 47 s on 8 vCPUs (AMD EPYC).", "RPBE single point of a molecule in our DFT code, with a search for lower electronic states (16 atoms): 29 s on 8 vCPUs (AMD EPYC).", "HSE06-D3(BJ) single point of a molecule in our DFT code, with a search for lower electronic states (16 atoms): 27 s on 16 vCPUs (AMD EPYC).", "ωB97M-V single point of a molecule in our DFT code, with a search for lower electronic states (16 atoms): 129 s on 16 vCPUs (AMD EPYC)."]}